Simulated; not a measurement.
{"step": "NH3* + I* → NH2* + HI*", "covered_by": "I*, 7 in the cell, or 6.3 a nm²", "face": "Mo(321)", "about": "Part of a network of reactions for the thermal atomic layer deposition of Mo on itself. The slab was cut from the crystal at rev-vdW-DF2's lattice (a = 3.149 Å), and is 8.2 Å thick, with its lowest 45% of atoms held. It has narrow (110) terraces, between close-packed steps. In rev-vdW-DF2's tests of this slab with Cl, CO and an adatom, a finer k-mesh than the energies' moved an energy of adsorption by up to 0.02 eV (0.9%), a wider cell (where the site was the same) by 0.010 eV (0.5%), and more held layers by 0.007 eV (0.4%), where the percentages are of those energies' mean size.", "method": "Plane-wave PAW DFT in our DFT code. rev-vdW-DF2 made the structures and vibrations, from starts that learned potentials proposed, and r²SCAN+rVV10, optB88-vdW and RPBE are single points on those structures. optB88-vdW is close kin to rev-vdW-DF2, so their agreement shows little. RPBE has no dispersion, so it binds large fragments too weakly, to the slab and to each other. A star marks what is adsorbed. Energies are electronic, with no zero-point energy unless they say so. PET-MAD ran with D3 dispersion. The slab is Mo66, with its lowest 30 atoms held, in a cell of 1.11 nm² by 27.5 Å, with a dipole correction. Its k-mesh is 2×2 shifted for structures and 3×3 for energies, which are extrapolated from a Gaussian smearing of 0.2 eV. Each energy had a search for lower electronic states. rev-vdW-DF2's also tested for a magnet, and the other methods have spin only where it found one. In a bond or a structure the slab's atoms are marked (s) and the layer's (l), and z is from the slab's highest atom under the layer alone. Atoms count as bonded within 1.22 times the sum of their covalent radii plus 0.1 Å, and hollows of different stacking aren't told apart. Wavenumbers are with the slab held still, so by the reduced mass the stretch of a bond to one of its atoms is too low, by up to about half where that atom is much the lighter. The layer is held still too, so the stretch of a heavy atom's bond to one of its light atoms can be several times too low. The layer's copies are spectators, and whatever the equation names is added to them. Every structure has that same count, which stay whole on the slab but are arranged anew, and its energy is taken against the layer alone, as its own search arranged it, which needn't be the lowest way. What is added can squeeze the spectators into the rest of a small cell, which can cost more than on a wide face at this coverage. Only a metal atom that is added, bare or in a complex, may bond to spectators, and not if one of its ligands is their like. Any other bond to one counts as another species, and so as another step. Whether such a layer would form, or last at a process's temperature, isn't tested here. Each reactant and product is at its lowest found, in a cell of its own with the whole layer.", "the_layer_alone_in_rev-vdW-DF2": {"copies_by_their_bonds": {"I to 3 Mo": 3, "I to 2 Mo": 3, "I to 5 Mo": 1}}, "search": "The learned potential PET-MAD began 18 scans and 40 guesses with the bonds half made, tried tops in 112 further arrangements of the spectators, and refined the lowest. A further search put DFT's top on the clean face among the spectators. DFT tried only the lowest few paths, and a lower one may exist. Moves between sites, of the spectators too, are taken to be faster than the step.", "known_errors": ["Against 15 barriers of small molecules on Ru, Rh, Ir and NiAl, derived from measurements (three are those of functionals that match molecular beams, one of them RPBE), the mean absolute error was 0.41 eV (46% of the mean size) in rev-vdW-DF2, 0.50 (55%) in r²SCAN+rVV10, 0.35 (39%) in optB88-vdW and 0.16 (18%) in RPBE. On average rev-vdW-DF2 put the 7 from the gas 0.56 eV (77%) too low, the 5 splittings on the surface 0.29 eV (31%) too low and the 3 recombinations 0.28 eV (22%) too high. In rev-vdW-DF2, 29 differences between them of over 0.2 eV (0.87 on average) were 58% off, and 86% had the right sign. So rev-vdW-DF2 missed our pass mark (0.2 eV and 25%, with differences under 50% off and 85% right in sign). RPBE met it. Trends between faces are barely tested. No measured case had a halogen, a precursor or a large ligand, or was on Mo or a silicide.", "That check is of clean faces. Among spectators only two values were checked, water's binding among O on Ru and CO's barrier to burning among O on Rh (with 0.44 of a layer, against the measured 0.5), and the mean absolute error was 0.18 eV (20% of the mean size) in rev-vdW-DF2, 0.33 (37%) in r²SCAN+rVV10, 0.18 (21%) in optB88-vdW and 0.27 (30%) in RPBE. These are too few for a pass.", "A lower arrangement may exist. A fragment that is no step's reactant has seldom had such a start.", "Of 161 random states and tops on covered faces, a search twice as long from another seed found one lower by over 0.1 eV for 29 (18%), by 1.12 eV at most, and only a higher one for 25. It found one for 1 of the 2 that had none.", "In 14 random cases with no spin in the narrower cells, VASP's r²SCAN+rVV10 gave the saddles' heights over their two ends within 0.008 eV of this program's on average (1.0% of their mean size), and 0.04 eV at worst."], "outcome": "The top is a saddle that was converged on DFT's forces, with a negative curvature along its mode. DFT relaxations from its two sides gave the structures before and after it. Those could stop at 0.05 eV/Å, so either may be a shelf and no true minimum.", "top_above_the_reactants_eV": {"covered": {"rev-vdW-DF2": 1.94, "r²SCAN+rVV10": 2.04, "optB88-vdW": 2.05, "RPBE": 1.81, "range": "0.24 eV, 12% of their mean size (0.11 eV without RPBE)"}, "clean": {"rev-vdW-DF2": 1.5, "r²SCAN+rVV10": 1.6, "optB88-vdW": 1.46, "RPBE": 1.49}}, "top_above_the_products_eV": {"covered": {"rev-vdW-DF2": 0.78, "r²SCAN+rVV10": 0.8, "optB88-vdW": 0.87, "RPBE": 0.58, "range": "0.29 eV, 38% of their mean size (0.09 eV without RPBE)"}, "clean": {"rev-vdW-DF2": 0.33, "r²SCAN+rVV10": 0.32, "optB88-vdW": 0.3, "RPBE": 0.27}}, "reaction_energy_eV": {"covered": {"rev-vdW-DF2": 1.16, "r²SCAN+rVV10": 1.23, "optB88-vdW": 1.18, "RPBE": 1.23, "range": "0.07 eV, 6% of their mean size (0.07 eV without RPBE)", "signs": "agree"}, "clean": {"rev-vdW-DF2": 1.17, "r²SCAN+rVV10": 1.28, "optB88-vdW": 1.16, "RPBE": 1.22}}, "rise_of_the_top_from_the_clean_face_eV": {"rev-vdW-DF2": 1.55, "r²SCAN+rVV10": 1.59, "optB88-vdW": 1.62, "RPBE": 1.73, "range": "0.18 eV, 11% of their mean size (0.07 eV without RPBE)", "signs": "agree"}, "rates": {"about": "By transition-state theory, at kT/h over the highest in free energy of the top and the two sides, with no tunnelling, diffusion or count of equivalent paths. Where two fragments meet, a constant is per site, and is to be multiplied by both coverages. The adsorbate's atoms vibrate harmonically on a rigid slab, with imaginary modes and those under 50 cm⁻¹ raised to that, which understates the entropy of what is loosely bound. They leave out the layer's own vibrations and the entropy of its arrangements.", "°C": [200, 300, 400], "forward": {"rev-vdW-DF2_zero_point_change_to_the_top_eV": -0.18, "rev-vdW-DF2_prefactor_over_the_top_at_300_°C_per_s": "1.4e+12", "log10_rate_constant_per_s": {"rev-vdW-DF2": [-6.7, -3.4, -1.1], "r²SCAN+rVV10": [-7.7, -4.2, -1.8], "optB88-vdW": [-7.8, -4.3, -1.8], "RPBE": [-5.2, -2.2, 0.0], "range": [2.6, 2.1, 1.8], "range_without_RPBE": [1.1, 0.9, 0.7]}}, "backward": {"rev-vdW-DF2_zero_point_change_to_the_top_eV": -0.02, "rev-vdW-DF2_prefactor_over_the_top_at_300_°C_per_s": "7.5e+12", "log10_rate_constant_per_s": {"rev-vdW-DF2": [4.8, 6.2, 7.2], "r²SCAN+rVV10": [4.5, 6.0, 7.0], "optB88-vdW": [3.9, 5.4, 6.6], "RPBE": [7.0, 8.0, 8.8], "range": [3.1, 2.6, 2.2], "range_without_RPBE": [0.9, 0.8, 0.6]}}}, "in_rev-vdW-DF2": {"apart": {"NH3*": "N to 1 Mo", "I*": "I to 2 Mo", "HI*": "I to 1 Mo", "NH2*": "N to 2 Mo"}, "along_the_path": {"before": {"eV_against_the_top_on_the_structures_mesh": -1.55, "parting_N1–H4_Å": 1.03, "forming_H4–I5_Å": 3.56, "bonded": "N to 1 Mo; I to 2 Mo"}, "top": {"eV_against_the_top_on_the_structures_mesh": 0.0, "parting_N1–H4_Å": 1.48, "forming_H4–I5_Å": 1.81, "bonded": "N to 2 Mo"}, "after": {"eV_against_the_top_on_the_structures_mesh": -0.31, "parting_N1–H4_Å": 3.36, "forming_H4–I5_Å": 1.64, "bonded": "N to 2 Mo"}}, "at_the_top": {"bonds_to_the_slab_Å": {"N1–Mo(s)": [2.17, 2.42]}, "own_bonds_Å": {"N1–H2": 1.03, "N1–H3": 1.03, "H4–I5": 1.81}, "bader_charge_e": -0.56, "bader_charges_e": {"N1": -1.16, "H2": 0.37, "H3": 0.37, "H4": 0.18, "I5": -0.32}, "work_function_eV": {"the_layer_alone": 4.52, "with_it": 4.9}, "wavenumbers_cm-1": "654i 22 34 70 153 332 450 544 676 822 1072 1116 1478 3320 3410", "to_the_nearest_spectators_Å": ["H3–I(l) 2.79", "H2–I(l) 2.96", "H3–I(l) 3.32"], "structure_Å": "N1 0.00 0.00 1.91; H2 0.19 0.88 2.41; H3 -0.89 -0.37 2.27; H4 0.78 -0.67 2.98; I5 1.55 -1.16 4.55; Mo(s) 0.88 -0.62 0.03; Mo(s) -0.97 1.11 0.00; I(l) -3.24 1.09 1.91; I(l) -0.04 3.53 1.11; I(l) -2.96 -2.77 1.29"}}, "doubts": ["Some of these results are doubtful; see the notes after them."], "notes_on_the_results": {"doubts": ["In rev-vdW-DF2 1 of 6 starts of HI* didn't stay as they were. The lowest of those became H* + I*, 0.00 eV below the given state, which may be short-lived."]}, "run_times": ["a search for a fragment's layers with the learned potential PET-MAD (78 atoms): 1,413 s on 16 vCPUs (AMD EPYC).", "anneals by molecular dynamics, and relaxations with a learned potential, and not DFT (73 atoms): 92 s on one shared H100.", "relaxations with a learned potential, and not DFT (73 atoms): 1 s on one shared H100.", "rev-vdW-DF2 relaxation of a slab in our DFT code, 4 runs (73 atoms): 122 to 233 s each on 16 vCPUs (AMD EPYC).", "rev-vdW-DF2 single point on a slab in our DFT code, with a search for lower electronic states, 4 runs (73 to 78 atoms): 67 to 1,375 s each on 16 vCPUs (AMD EPYC, Intel Xeon).", "a search for a fragment's poses with the learned potential PET-MAD (70 atoms): 137 s on 16 vCPUs (AMD EPYC).", "a search for a step's saddles with the learned potential PET-MAD, 3 runs (71 to 78 atoms): 922 to 2,252 s each on 16 vCPUs (AMD EPYC, Intel Xeon).", "a search for a fragment's poses among spectators with the learned potential PET-MAD (77 atoms): 265 s on 16 vCPUs (Intel Xeon).", "rev-vdW-DF2 search for a saddle and its ends in our DFT code, with the learned potential PET-MAD choosing the steps, 3 runs (78 atoms): 1,216 to 2,198 s each on 16 vCPUs (AMD EPYC, Intel Xeon).", "r²SCAN+rVV10 single point on a slab in our DFT code, with a search for lower electronic states, 2 runs (73 to 78 atoms): 189 to 228 s each on 16 vCPUs (AMD EPYC, Intel Xeon).", "optB88-vdW single point on a slab in our DFT code, with a search for lower electronic states, 2 runs (73 to 78 atoms): 64 to 76 s each on 16 vCPUs (AMD EPYC).", "RPBE single point on a slab in our DFT code, with a search for lower electronic states, 2 runs (73 to 78 atoms): 55 to 170 s each on 16 vCPUs (Intel Xeon).", "rev-vdW-DF2 force constants of an adsorbate by finite differences in our DFT code (78 atoms): 546 s on 16 vCPUs (AMD EPYC)."]}